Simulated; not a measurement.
{"formula": "Fe10OF19", "space_group": "P1", "property": "orbital make-up of the electronic states", "method": {"name": "r²SCAN+U (U = 2.5 eV on Fe), with Löwdin's projections of the states", "program": "our DFT code", "known_error": "In our tests on eleven compounds of Cr to Ni, VASP's U, which acts on other orbitals than our DFT code's, gave the d states 1 to 9 points more of the valence edge, in one made the lowest empty state another band's, and moved the d states' centre up by up to 0.4 eV and the anion's p down by up to 0.6 in the five where those were compared, while another choice of orbitals often changes a share by 10 to 60% of itself."}, "notes": ["Our DFT code projects the states on free atoms' orbitals, made orthogonal by Löwdin's method, and our own script averages over energy, so counts and shares are approximate.", "A shell's centre is the mean energy of the middle 80% of its filled states, over all its element's atoms, and its marks are the means around their 10% and 90% points. Its count includes its share of the bonds, so a formally empty shell has one too.", "What a shell has below the lowest energy that is counted, as in the 2s bands of N, O and F, is left out, so its count can be short.", "Energies are from the valence-band top, and states are counted down to −12 eV. A shell may have gaps between its marks, so its centre is a mean and needn't be a level. Weight in a distant band can pull a mark far out, and the centre too.", "The U lowers the filled states of the shell that it acts on and raises the empty ones, so these figures depend on its size.", "The shares of the highest filled and the lowest empty state are means over any states that are degenerate with them. Those within 0.3 eV can differ, since a flatter band nearby can outweigh that state.", "The rest of the states lies in shells that aren't named, such as most elements' outer s, or in no orbital, as between the atoms. Most metals' empty p shells aren't projected on, so their neighbours' counts and shares take in part of that weight.", "The remaining notes are on the crystal's structure and ground state.", "In our tests on five chlorides and bromides, the gap in r²SCAN with a U was up to 1.5 eV too narrow. We have tested no fluoride, whose gap may be several eV too narrow.", "r²SCAN+U can choose the wrong magnetic order, or give one to a crystal that really has none."], "caution": "The crystal's structure or ground state is in some doubt; see the notes after the results.", "structure": {"cell": {"a": 4.708, "b": 5.733, "c": 13.606, "alpha": 81.2, "beta": 89.77, "gamma": 89.65}, "sites": [["Fe", "1a", 0, 0, 0], ["Fe", "1a", -0.0027, 0.4091, 0.7997], ["Fe", "1a", 0.006, 0.8105, 0.5941], ["Fe", "1a", 0.4962, 0.5036, 0.0011], ["Fe", "1a", 0.4986, 0.3111, 0.5995], ["Fe", "1a", 0.5003, 0.9062, 0.7986], ["Fe", "1a", 0.5021, 0.0982, 0.1997], ["Fe", "1a", 0.5117, 0.6941, 0.3956], ["Fe", "1a", 0.9793, 0.2301, 0.3954], ["Fe", "1a", 0.9847, 0.5991, 0.2077], ["O", "1a", 0.7993, 0.5044, 0.346], ["F", "1a", 0.1942, 0.6781, 0.0629], ["F", "1a", 0.1959, 0.4894, 0.6586], ["F", "1a", 0.2008, 0.9051, 0.451], ["F", "1a", 0.1987, 0.0857, 0.8585], ["F", "1a", 0.2052, 0.2654, 0.2687], ["F", "1a", 0.2864, 0.3806, 0.4625], ["F", "1a", 0.2962, 0.181, 0.0608], ["F", "1a", 0.2993, 0.5861, 0.8592], ["F", "1a", 0.3025, 0.9882, 0.656], ["F", "1a", 0.3012, 0.7806, 0.2575], ["F", "1a", 0.6891, 0.637, 0.5426], ["F", "1a", 0.6991, 0.8231, 0.9391], ["F", "1a", 0.7021, 0.416, 0.1399], ["F", "1a", 0.7013, 0.2284, 0.7378], ["F", "1a", 0.7143, 0.0196, 0.3398], ["F", "1a", 0.7961, 0.3227, 0.9393], ["F", "1a", 0.7983, 0.919, 0.1393], ["F", "1a", 0.8041, 0.7324, 0.7369], ["F", "1a", 0.8022, 0.1385, 0.5317]], "relaxed_in": "r²SCAN+U (U = 2.5 eV on Fe)", "starting_structure": "a calculated one from the Materials Project"}, "values": {"filled_shells": {"Fe 3d": {"electrons_per_atom": 6.1, "centre_eV": -3.68, "lower_mark_eV": -7.3, "upper_mark_eV": -0.6}, "O 2p": {"electrons_per_atom": 5.2, "centre_eV": -3.23, "lower_mark_eV": -6.3, "upper_mark_eV": -1.6}, "F 2p": {"electrons_per_atom": 5.7, "centre_eV": -5.65, "lower_mark_eV": -7.3, "upper_mark_eV": -3.6}}, "shares_within_0.3_eV_of_the_valence_band_top_percent": {"Fe 3d": 95, "F 2p": 4, "the rest": 1}, "shares_within_0.3_eV_of_the_conduction_band_bottom_percent": {"Fe 3d": 89, "O 2p": 6, "F 2p": 4, "the rest": 1}, "shares_of_the_highest_filled_state_percent": {"Fe 3d": 94, "F 2p": 3, "O 2p": 2, "the rest": 1}, "shares_of_the_lowest_empty_state_percent": {"Fe 3d": 95, "F 2p": 5}, "other_spins_edge_below_the_valence_band_top_eV": 0.0, "other_spins_edge_above_the_conduction_band_bottom_eV": 1.6, "top_and_bottom_have_opposite_spins": false}, "ground_state": {"method": "r²SCAN+U", "program": "our DFT code", "energy_above_hull_meV_per_atom": 15, "magnetic_order": "ferrimagnetic"}, "notes_on_the_results": {"notes": ["The remaining notes are on the crystal's structure and ground state.", "The electrons with a U may settle in several states, and this is the lowest that a search found in this cell."]}, "run_times": {"this_property": ["Our DFT code, r²SCAN+U single point with density of states (30 atoms, 90 k-points, 600-point k-mesh for the density of states, spin-polarised): 20 min on 16 vCPUs (Intel Xeon)."]}}